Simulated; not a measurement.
{"formula": "PdGeSeS2", "space_group": "C2/m", "property": "point defect", "of": {"defect": "S on Se's site"}, "method": {"name": "r²SCAN+rVV10 supercell at one k-point, searched from several starting structures in PBEsol, corrected for its size, and set against HSE06's band edges", "program": "VASP 6.6.1, with our DFT code for the band edges and the permittivity, and pydefect 0.10.1 for the correction"}, "notes": ["Charges from +2 to −2 were calculated, in a supercell of 50 atoms whose images lie 10.1 Å apart. There, at one mean-value k-point, away from Γ, VASP relaxed 15 defect structures with PBEsol, and then, with r²SCAN+rVV10, the best at each charge that the defect held. A relaxation stops, often at its first step in the second functional, once it is predicted to gain under 4 meV more in the first or 8 meV in the second, and that gain is counted. One that runs out of steps may have up to 50 meV left. The size correction (after Kumagai and Oba) uses a static permittivity of 6.4 to 11.7 by axis.", "An electron that might trap itself beside it wasn't sought. Only the nearest neighbours are listed, so longer bonds may be left out.", "The remaining notes are on the crystal's structure and ground state.", "The gap in r²SCAN+rVV10 is typically 20 to 30% too narrow, by our tests."], "values": {"host_band_gap_eV": 2.04, "stable_charges": [0], "transition_levels": [], "formation_energy_with_fermi_level_at_valence_band_top_eV": {"0": 0.08}, "formation_energy_with_fermi_level_in_mid_gap_eV": 0.08, "growth_for_these_energies": {"favours_the_defect": "most", "chemical_potentials_from_elements_at_0_K_eV": {"S": -0.3, "Se": -0.16}, "in_equilibrium_with": ["solid PdGeS₃ from the Materials Project", "solid PdGeSe₃ from Alexandria"]}}, "structure": {"cell": {"a": 14.324, "b": 3.502, "c": 9.364, "beta": 107.33}, "sites": [["Pd", "4i", 0.1174, 0, 0.4823], ["Ge", "4i", 0.4152, 0, 0.1904], ["Se", "4i", 0.4118, 0, 0.7071], ["S", "4i", 0.1294, 0, 0.9646], ["S", "4i", 0.3251, 0, 0.3476]], "relaxed_in": "r²SCAN+rVV10", "starting_structure": "a calculated one from the Open Quantum Materials Database"}, "ground_state": {"method": "r²SCAN+rVV10", "program": "our DFT code", "energy_above_hull_meV_per_atom": 2, "magnetic_order": "none"}, "notes_on_the_results": {"notes": ["Aligned by the mean electrostatic potential, HSE06's valence-band top lies 0.46 eV below r²SCAN+rVV10's, and its conduction-band bottom 0.34 eV above r²SCAN+rVV10's, whose gap is 1.24 eV with the supercell's settings. Unless it is said below, a deep level stays put while those edges move, so its depth changes by that edge's shift.", "The defect is neutral at every Fermi level, with no level in the gap.", "At a charge of 0, it has 1 Ge at 2.25 Å and 2 Pd at 2.34 Å, where Se had 1 Ge at 2.38 Å and 2 Pd at 2.44 Å.", "These energies put the crystal 2 meV per atom above its competing phases of other formulas, which is within the functional's error, so it is taken as level with them, which narrows the chemical potentials' range or fixes them."], "on_the_method": {"known_error": "This sort of defect wasn't checked systematically, but donors' levels deeper than 0.1 eV were 0.4 eV from measured ones on average, and anion vacancies' 0.6 eV; formation energies were 0.5 eV off for Schottky and Frenkel pairs, nearly all in halides, and a like calculation of neutral oxygen vacancies was 0.8 eV off."}}, "run_times": {"this_property": ["Our DFT code, r²SCAN single point, 2 runs (10 atoms): 11 s (60 k-points) and 23 s (225 k-points) on 4 vCPUs (AMD EPYC).", "Our DFT code, r²SCAN single point with band energies (10 atoms, 60 k-points, bands at 104 k-points): 9 s on 16 vCPUs (AMD EPYC).", "Our DFT code, r²SCAN single point with band energies, 2 runs (10 atoms, 60 k-points): 13 s (bands at 26 k-points) and 16 s (bands at 32 k-points) on 4 vCPUs (AMD EPYC).", "Our DFT code, HSE06 single point with band energies (10 atoms, 60 k-points, bands at 5 k-points): 2.2 min on 16 vCPUs (Intel Xeon).", "Our DFT code, r²SCAN single point with band energies (10 atoms, 96 k-points, bands at 4 k-points): 10 s on 4 vCPUs (Intel Xeon).", "Our DFT code, r²SCAN DFPT Γ-point phonons, permittivity and Born charges with their ground state (10 atoms, 60 k-points, further k-points of its own for the field's response): 56 s on 16 vCPUs (Intel Xeon).", "pydefect, finite-size charge corrections, 12 runs: 2 to 3 s each on 4 vCPUs, summing to 28 s.", "Its runs, timed or not, include those on the perfect crystal, and any on an element, but not those behind its hull of competing phases."]}}